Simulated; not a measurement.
{"formula": "Hf2MoFe5B2", "space_group": "P4/mbm", "property": "magnetic moments under pressure", "method": {"name": "r²SCAN, from cells of slightly less and more volume with the shape and atoms relaxed, at 0 K", "program": "dft", "known_error": "In our tests of r²SCAN on three strongly magnetic metals, the net moment's fall with pressure was within 12% of the measured one in two of them, but three times too small in YFe₂, and in 29 crystals whose d ln m/d ln V was 1 or more, another meta-GGA found no magnetic order in half, and typically differed by a factor of two in the rest."}, "notes": ["The values leave out spin–orbit coupling.", "The remaining notes are on the crystal's structure and ground state.", "r²SCAN puts the magnetic metals Cr, Fe and Co too low in energy beside many of their compounds, so one that has been made can seem unstable, most of all where that element is among its competing phases."], "caution": "Some of these results are doubtful; see the notes after them.", "values": {"log_moment_slope_with_log_volume": 13.3, "hydrostatic_bulk_modulus_GPa": 187}, "structure": {"cell": {"a": 8.804, "c": 2.986}, "sites": [["Hf", "4g", 0.1749, 0.6749, 0], ["Mo", "2a", 0, 0, 0], ["Fe", "2c", 0, 0.5, 0.5], ["Fe", "8j", 0.068, 0.219, 0.5], ["B", "4g", 0.3813, 0.8813, 0]], "relaxed_in": "r²SCAN", "starting_structure": "a calculated one from the Alexandria database"}, "ground_state": {"method": "r²SCAN", "program": "dft", "energy_above_hull_meV_per_atom": 186, "magnetic_order": "antiferromagnetic", "kind_of_order_is_decided_in_this_method": false}, "notes_on_the_results": {"notes": ["With 2% less and more volume (steps of 0.02 in ln V), and the shape and atoms relaxed, in the same magnetic order, the pressure changes by +4.02 and −3.47 GPa, which is a bulk modulus of 187 GPa. Each 1% of volume changes a by 0.23% and c by 0.53%.", "The integral of the spin density's size, which is 0.47 μB per atom, changes by −28.01% when squeezed and by +25.02% when stretched, so d ln m/d ln V is 13.26.", "Its elastic constants didn't settle whether the structure is mechanically stable, and these results are for it with its symmetry kept.", "The remaining notes are on the crystal's structure and ground state.", "The magnetic order is undecided, since the lowest states are too close to rank with confidence. DFT often gives a metal weak moments that the real one lacks, so this one's may not be real."]}, "run_times": {"this_property": ["r²SCAN relaxation in a fixed cell, 7 runs (20 atoms, 352 k-points, spin-polarised): from 4.4 min (2 steps) to 15 min (4 steps) on 16 vCPUs (Intel Xeon), summing to 67 min."]}}